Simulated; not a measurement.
{"material": "amorphous Ge₁₂Se₆₄Te₂₄", "family": "infrared chalcogenide glasses", "design": {"base": "Se", "second": "Ge", "second_percent": 12, "third": "Te", "third_percent": 24, "fourth": null, "fourth_percent": 0}, "nominal_atomic_percent": {"Ge": 12.0, "Se": 64.0, "Te": 24.0}, "method": "One cell of this glass, which learned potentials quenched from the melt and DFT then relaxed. One cell's values scatter about the glass's. The melts were cooled under a load, which was chosen to bring six trial glasses near their measured densities. So fast a quench leaves more disorder than a real glass has, and the composition may really crystallise or unmix. VASP then calculated the cells in r²SCAN+rVV10 at one k-point, without spin. A cell counts as relaxed if no force is over 0.15 eV/Å. A learned potential proposes how the ions follow a strain or a field, and directions in which it slides are pinned. That can leave one cell's modulus a fifth too high. The moduli are Voigt's averages, an upper bound. Neighbours are counted within 0.4 Å of the sum of their covalent radii but not across four-membered rings, and their means are over the atoms. The mean bond length averages each kind of bond's median. The formation energy is from the elements' crystals and molecules, whose runs had their own cutoff and k-meshes, with no correction. The electrons' responses are plain r²SCAN's. The spectrum is of independent electrons on a finer mesh, with the empty bands raised by HSE06's shift. Tauc's line is fitted where α is 100,000 to 400,000 per cm. The index is at 1550 nm, from that spectrum alone. The index leaves out the defects' absorption, below the Tauc gap or under 0.25 eV in r²SCAN. A nearly gapless cell's index can be a fifth from the others'.", "check_against_measurements": {"summary": "Against measurements on chalcogenide films and glasses, this method's mean error, and its root-mean-square error in a change, were: density 3% low and 4% (32 cases, and 1 with no value); Young's modulus 14% low and 20% (32 cases); index 7% high and 11% (18 cases); dielectric constant κ 4% high and 24% (8 cases, and 2 with no value); Tauc gap 22% low and 29% (27 cases). Over amorphous materials of all sorts, they were 1% high and 2% for 50 bond lengths, and 1% high and 13% for 53 coordination numbers. Between like materials the Tauc gap did no better than predicting no change. There were too few cases to judge dielectric constant κ. No formation energy or thermal conductivity was compared.", "properties": {"density": {"bar": "met", "least_change_taken_as_resolved": "10%"}, "Young's modulus": {"bar": "missed, with an error in a change of 20%, against a bar of 13% and 44% for predicting no change", "least_change_taken_as_resolved": "22%"}, "refractive index": {"bar": "missed, with an error in a change of 11%, against a bar of 3.5% and 22% for predicting no change", "least_change_taken_as_resolved": "13%"}, "mean bond length": {"bar": "missed, with an error in a change of 2.7% among films, against a bar of 2% and 22% for predicting no change", "least_change_taken_as_resolved": "4%"}, "mean coordination number": {"bar": "missed, with an error in a change of 13% (15% among films), against a bar of 10% and 69% for predicting no change", "least_change_taken_as_resolved": "17%"}}, "failed": {"Tauc gap, between like materials": "an error in a change of 29%, against a bar of 9% and 24% for predicting no change"}}, "atoms_in_the_cell": {"Ge": 12, "Se": 64, "Te": 24}, "density_g_per_cm3": 4.693, "youngs_modulus_gpa": 14.206, "mean_coordination": 2.28, "mean_bond_length_angstrom": 2.475, "formation_energy_ev_per_atom": -0.008, "static_dielectric_constant": 14.944, "refractive_index": 3.138, "tauc_gap_ev": 0.962, "bulk_modulus_gpa": 11.147, "shear_modulus_gpa": 5.517, "electronic_dielectric_constant": 9.209, "hse06_gap_between_levels_at_gamma_ev": 1.251, "failures": [], "structure_from_the_learned_potential": {"cubic_cell_side_angstrom": 14.722, "positions_angstrom": {"Ge": [[4.482, 11.464, 13.914], [6.3, 11.543, 11.471], [11.351, 4.402, 9.8], [2.223, 11.506, 1.305], [14.029, 1.598, 1.563], [5.066, 2.134, 3.345], [11.965, 1.444, 10.546], [14.481, 13.523, 2.776], [1.315, 6.534, 3.201], [10.119, 8.037, 0.894], [1.584, 5.498, 6.639], [0.857, 6.904, 14.317]], "Se": [[13.113, 2.964, 9.099], [6.138, 13.09, 9.722], [11.163, 2.495, 14.287], [5.463, 4.416, 2.762], [11.878, 2.552, 1.817], [10.702, 7.831, 8.755], [13.794, 12.877, 6.144], [12.192, 6.18, 11.165], [14.378, 0.939, 3.849], [8.241, 0.435, 7.636], [10.203, 5.52, 8.043], [8.087, 10.056, 10.939], [2.43, 7.795, 6.631], [10.332, 0.159, 4.332], [2.585, 12.885, 14.111], [0.3, 0.042, 11.335], [7.131, 9.417, 8.859], [4.09, 13.476, 6.526], [14.164, 5.758, 7.571], [11.196, 11.39, 14.558], [7.838, 6.216, 5.101], [13.136, 7.483, 5.955], [10.049, 2.8, 11.012], [8.342, 9.501, 0.214], [5.934, 5.426, 6.171], [13.462, 4.791, 12.556], [1.811, 12.501, 3.416], [0.344, 10.103, 0.999], [0.354, 13.702, 7.93], [13.508, 6.177, 0.576], [4.301, 10.351, 1.312], [6.592, 12.5, 13.645], [6.924, 6.685, 12.609], [12.526, 11.099, 7.108], [2.871, 4.103, 8.119], [0.963, 5.69, 12.239], [3.85, 6.421, 11.576], [5.393, 1.117, 12.484], [7.668, 4.165, 2.042], [0.868, 10.644, 10.365], [4.366, 10.219, 11.914], [6.372, 3.177, 9.115], [4.711, 2.303, 5.722], [9.276, 6.792, 12.464], [5.603, 9.413, 5.651], [14.265, 14.201, 0.506], [10.0, 5.932, 14.499], [13.746, 6.956, 2.831], [10.972, 12.409, 1.999], [11.767, 14.282, 9.139], [10.287, 7.272, 3.165], [7.54, 11.895, 3.438], [4.165, 6.704, 9.282], [3.852, 3.974, 14.151], [1.734, 4.542, 4.463], [13.153, 0.88, 12.529], [12.856, 11.82, 3.209], [2.563, 6.437, 1.178], [12.056, 9.237, 0.187], [0.66, 3.192, 0.479], [1.665, 2.089, 7.765], [7.023, 0.868, 2.998], [0.954, 9.176, 13.648], [3.314, 1.001, 2.352]], "Te": [[4.834, 3.667, 11.729], [4.158, 14.593, 10.599], [7.375, 3.163, 14.377], [6.588, 5.595, 8.717], [9.919, 12.793, 10.075], [11.487, 1.937, 5.753], [11.412, 10.578, 11.071], [2.866, 8.359, 4.171], [7.051, 8.37, 3.887], [9.278, 9.308, 7.229], [2.428, 12.244, 8.204], [1.891, 2.078, 11.341], [11.193, 9.26, 4.595], [7.228, 11.563, 5.965], [2.639, 1.752, 14.168], [6.479, 7.815, 0.172], [0.102, 8.386, 9.424], [9.068, 2.75, 6.747], [13.708, 11.774, 11.807], [2.721, 0.764, 5.701], [5.617, 13.438, 2.711], [9.07, 1.068, 14.446], [9.727, 13.465, 6.375], [14.569, 9.448, 6.791]]}}, "structure_relaxed_by_dft": {"cubic_cell_side_angstrom": 14.706, "positions_angstrom": {"Ge": [[4.526, 11.366, 13.985], [6.345, 11.365, 11.513], [11.275, 4.381, 9.854], [2.211, 11.504, 1.333], [13.99, 1.659, 1.581], [5.079, 2.164, 3.268], [11.869, 1.397, 10.544], [14.414, 13.552, 2.82], [1.409, 6.534, 3.13], [10.137, 8.026, 0.811], [1.564, 5.445, 6.572], [0.941, 6.961, 14.229]], "Se": [[13.038, 2.936, 9.133], [6.095, 12.968, 9.784], [11.185, 2.574, 14.211], [5.532, 4.452, 2.778], [11.907, 2.793, 1.743], [10.666, 7.845, 8.773], [13.757, 12.762, 6.203], [12.095, 6.171, 11.24], [14.387, 1.002, 3.87], [7.996, 0.465, 7.035], [10.069, 5.491, 8.129], [8.109, 9.891, 10.835], [2.399, 7.74, 6.596], [10.422, 0.522, 4.022], [2.659, 12.847, 14.117], [0.347, 0.105, 11.27], [7.062, 9.472, 8.731], [4.222, 13.668, 6.847], [14.179, 5.681, 7.649], [11.22, 11.422, 14.599], [7.864, 6.26, 5.134], [13.032, 7.308, 5.989], [9.988, 2.777, 11.079], [8.333, 9.495, 0.257], [5.936, 5.552, 6.156], [13.468, 4.841, 12.563], [1.772, 12.516, 3.437], [0.294, 10.184, 0.947], [0.358, 13.672, 7.946], [13.588, 6.222, 0.498], [4.244, 10.273, 1.395], [6.659, 12.367, 13.672], [6.778, 6.638, 12.759], [12.459, 11.081, 7.258], [2.771, 3.962, 8.056], [1.08, 5.733, 12.152], [3.897, 6.309, 11.766], [5.396, 0.941, 12.574], [7.742, 4.14, 2.094], [0.84, 10.563, 10.248], [4.426, 10.046, 12.026], [6.243, 3.42, 9.132], [4.69, 2.32, 5.661], [9.192, 6.562, 12.473], [5.719, 9.515, 5.682], [14.081, 14.208, 0.569], [10.036, 5.853, 14.516], [13.868, 7.085, 2.733], [10.881, 12.183, 2.103], [11.583, 14.281, 9.055], [10.309, 7.195, 3.095], [7.478, 11.92, 3.315], [4.016, 6.826, 9.473], [3.932, 3.844, 14.243], [1.588, 4.488, 4.402], [13.15, 0.831, 12.477], [12.858, 11.797, 3.306], [2.655, 6.486, 1.113], [12.063, 9.22, 0.084], [0.655, 3.175, 0.422], [1.524, 2.051, 7.574], [7.007, 0.872, 2.894], [0.966, 9.25, 13.591], [3.268, 1.084, 2.33]], "Te": [[4.955, 3.536, 11.818], [4.154, 14.427, 10.686], [7.437, 3.168, 14.4], [6.425, 5.856, 8.785], [9.827, 12.673, 9.93], [11.469, 2.104, 5.712], [11.382, 10.588, 11.115], [3.043, 8.233, 4.175], [7.229, 8.499, 3.919], [9.275, 9.201, 7.179], [2.431, 12.232, 8.209], [1.912, 2.163, 11.322], [11.226, 9.096, 4.559], [7.346, 11.663, 5.872], [2.618, 1.704, 14.105], [6.55, 7.71, 0.39], [0.105, 8.249, 9.446], [9.081, 2.863, 6.838], [13.698, 11.792, 11.688], [2.812, 0.657, 5.613], [5.532, 13.46, 2.656], [9.132, 1.074, 14.525], [9.762, 13.715, 6.022], [14.366, 9.311, 6.82]]}}, "run_times": ["melt and quench on a learned NEP in LAMMPS, and an anneal on PET-MAD-S 1.6, 6 runs (100 atoms): 1,161 to 1,332 s each on 4 vCPUs (AMD EPYC).", "r²SCAN+rVV10 relaxation in VASP, 6 runs (100 atoms): 588 to 2,701 s each on 16 vCPUs (AMD EPYC, Intel Xeon).", "r²SCAN response to a field in VASP, 3 runs (100 atoms): 1,121 to 2,025 s each on 16 vCPUs (AMD EPYC, Intel Xeon).", "r²SCAN+rVV10 force constants in VASP, 3 runs (100 atoms): 670 to 948 s each on 16 vCPUs (AMD EPYC, Intel Xeon).", "r²SCAN+rVV10 elastic constants in VASP, 6 runs (100 atoms): 980 to 1,938 s each on 16 vCPUs (AMD EPYC).", "HSE06 levels in VASP, 4 runs (100 atoms): 213 to 314 s each on 16 vCPUs (AMD EPYC, Intel Xeon).", "r²SCAN optical spectrum in VASP, 4 runs (100 atoms): 364 to 820 s each on 16 vCPUs (AMD EPYC, Intel Xeon).", "r²SCAN response to a field in VASP, with no result: 178 s on 16 vCPUs (AMD EPYC)."]}